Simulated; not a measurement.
{"reaction": "Si(NMe2)3(NEt2) → Si(NHEt)(NMe2)3 + C2H4", "what": "Loss of an alkene from NEt2 in (diethylamino)tris(dimethylamino)silane, in the gas", "ligands": {"NMe2": "dimethylamido", "NEt2": "diethylamido", "NHEt": "ethylamido"}, "about": "Each species is calculated as one uncharged molecule in vacuum, in its lowest form found, whatever its form in a real solid, liquid or vapour. Molecules are chosen to fill series, and some have never been made.", "series": ["Loss of an alkene from NEt2 in M(NMe2)3(NEt2), in the gas", "Loss of an alkene from X in Si(NMe2)3X, in the gas", "Loss of an alkene from NEt2 in Si(NEt2)Z3, in the gas"], "method": {"program": "The DFT code, in Gaussian basis sets, with all electrons and scalar relativity (X2C).", "structures": "Shapes, conformers and spins were searched with the learned potential OrbMol-v2. The lowest few of each spin were then relaxed in PBE0-D3(BJ), which also gave the harmonic vibrations. That used x2c-TZVPPall on C and H, and the energies' basis on other atoms.", "energies": "Single points on those structures, each with a search for lower electronic states, in x2c-TZVPPall (quadruple zeta from K on) with added diffuse functions, and with no counterpoise correction. Open shells are unrestricted, and so is a singlet where that lowers it. Each species has the spin that is lowest in ωB97M-V, which is the main method. ωB97M(2) is a double hybrid.", "CCSD(T)": "On restricted Hartree–Fock orbitals, in x2c-TZVPPall, plus MP2's change on going to x2c-QZVPPall with added diffuse functions. Hf to Hg instead have cc-pwCVTZ-PP and cc-pwCVQZ-PP, with core potentials. The valence is correlated, with any shells just under it, and the rest is frozen. It isn't extrapolated to a complete basis.", "thermal_terms": "An ideal gas at 1 bar, of rigid rotors with PBE0-D3(BJ)'s unscaled harmonic vibrations. The entropy of modes under about 100 cm⁻¹ is damped by Grimme's formula. Only one conformer counts, so entropies and free energies of floppy molecules are rough. All the methods share these terms, and the spin–orbit shift.", "charges_and_bond_orders": "Intrinsic charges and spin populations come from the DFT code's own form of intrinsic atomic orbitals, and bond orders are Wiberg–Mayer indices in similar orbitals.", "spin_orbit_coupling": "Only degenerate radicals' first-order lowering is counted, from their PBE0 orbitals, or for a free atom from the DFT code's built-in PBE atom."}, "check_against_measurements": "This kind of step is unchecked, as the check had no such case. On 16 measured enthalpies of reductive elimination (of H2, CH4, SiH4 or a halogen, mostly from groups 13 and 14), ωB97M-V is off by a mean of 11 kJ/mol (3.7%), and passes the marks that were set beforehand.", "check_of_the_search": "Of 139 random reactions that were searched again, with 2.5 times the effort and other random starts, 0 of 263 species and 2 of 32 saddles came out over 4 kJ/mol lower. The largest fall in a barrier was 41 kJ/mol (13%). The reaction enthalpies moved by a mean of 0.1 kJ/mol (0.04%). That leaves out 1 whose repeat hadn't ended.", "products_less_reactants": {"enthalpy_at_298_K_kJ_per_mol": {"ωB97M-V": 75.7, "PBE0-D3(BJ)": 87.4, "r²SCAN-D4": 77.5, "ωB97M(2)": 77.0, "CCSD(T)": 72.1}, "agreement": "The 5 values agree on its sign. They span 15 kJ/mol, or 20% of ωB97M-V's.", "its_parts_kJ_per_mol": {"ωB97M-V electronic energy": 86.9, "spin–orbit shift": 0.0, "PBE0-D3(BJ) zero-point energy": -14.8, "heating to 298 K": 3.7}, "PBE0-D3(BJ)_entropy_at_298_K_J_per_mol_K": 173, "ωB97M-V_Gibbs_energy_at_1_bar_kJ_per_mol": {"298 K": 24, "500 K": -12, "700 K": -47}, "D3(BJ)_dispersion's_part_of_PBE0's_value_kJ_per_mol": 19.6}, "barrier": {"path": "One step, in the reactant's spin, in which a hydrogen moves from the alkyl group's second carbon to the ligand's donor atom, whose bond to that group breaks. No other mechanism was searched, and one may be faster.", "search": "It's the lowest found in 48 tries with the learned potential OrbMol-v2, refined in PBE0-D3(BJ). Only the potential's own saddle, which lies close by, was followed downhill to both sides.", "check_against_measurements": "This kind of step is unchecked, as the check had no such case. A check on 9 measured activation energies (of β-hydride elimination from alkyls of B, Al and Ga, and of the decay of SiH4, Si2H6 and GeH4) missed its marks, as only 5 gave a saddle in PBE0. With ωB97M-V added for such saddles, 9 of the same cases give one, and ωB97M-V is off by a mean of 10 kJ/mol (6.3%), and most on Si2H6, whose saddle lies under its products. Its changes between like molecules are 83% off, and too few are clear for a verdict.", "from_the_separate_reactants_to_the_saddle_without_tunnelling": {"enthalpy_at_298_K_kJ_per_mol": {"ωB97M-V": 283.3, "PBE0-D3(BJ)": 279.4, "r²SCAN-D4": 275.0, "ωB97M(2)": 284.5, "CCSD(T)": 283.5}, "agreement": "The 5 values agree on its sign. They span 9 kJ/mol, or 3% of ωB97M-V's.", "its_parts_kJ_per_mol": {"ωB97M-V electronic energy": 296.8, "spin–orbit shift": 0.0, "PBE0-D3(BJ) zero-point energy": -12.2, "heating to 298 K": -1.3}, "PBE0-D3(BJ)_entropy_at_298_K_J_per_mol_K": -10, "ωB97M-V_Gibbs_energy_at_1_bar_kJ_per_mol": {"298 K": 286, "500 K": 287, "700 K": 288}, "D3(BJ)_dispersion's_part_of_PBE0's_value_kJ_per_mol": -3.9}, "saddle_in_PBE0-D3(BJ)": {"imaginary_wavenumber_cm⁻¹": 667, "breaking": [{"bond": "C–H", "length_Å": 1.787, "order": 0.24}, {"bond": "N–C", "length_Å": 1.565, "order": 0.84}], "forming": [{"bond": "N–H", "length_Å": 1.116, "order": 0.6}], "moving_hydrogen's_intrinsic_charge_e": 0.29, "centre's_intrinsic_charge_e": 1.49, "atoms_Å": "Si 0.000 0.000 0.000; C 1.157 -2.057 -1.426; N 0.000 -1.541 -0.736; C -0.972 -2.563 -0.436; H 1.867 -1.261 -1.649; H 0.870 -2.525 -2.375; H 1.681 -2.815 -0.828; H -1.791 -2.154 0.155; H -1.391 -2.993 -1.355; H -0.525 -3.390 0.134; C 1.057 -1.059 2.270; N 0.990 0.079 1.384; C 1.566 1.274 1.956; H 0.486 -0.897 3.194; H 2.095 -1.262 2.556; H 0.663 -1.952 1.783; H 1.027 1.597 2.857; H 1.577 2.102 1.243; H 2.607 1.087 2.248; C -2.703 0.250 -0.626; N -1.627 0.417 0.319; C -2.018 1.148 1.499; H -3.537 -0.306 -0.178; H -3.102 1.215 -0.966; H -2.367 -0.304 -1.503; H -2.335 2.172 1.260; H -2.856 0.652 2.005; H -1.189 1.208 2.203; C 2.523 2.772 -1.031; C 2.264 1.338 -1.338; N 0.718 1.232 -1.117; C -0.034 1.576 -2.343; C -0.032 0.517 -3.423; H 3.297 2.928 -0.280; H 0.866 2.231 -0.640; H 2.724 3.389 -1.906; H 2.458 0.979 -2.352; H 2.715 0.639 -0.633; H -1.057 1.813 -2.049; H 0.415 2.507 -2.705; H -0.503 -0.406 -3.085; H 0.979 0.278 -3.755; H -0.584 0.887 -4.290"}}, "rates": {"method": "Transition-state theory for this one path, with no tunnelling or recrossing. It's capped where the step or its reverse would outrun the collisions of hard spheres 5 Å across. It's the forward rate alone, in the high-pressure limit, so a small molecule at a reactor's pressure can be far slower, and a surface far faster. The rates aren't checked against measurements, and an error of 10 kJ/mol changes one 8-fold at 300 °C. The methods share their entropies, whose error can be tenfold too, and isn't in the spread.", "200 °C": {"log10_of_the_rate_per_s": {"ωB97M-V": -18.7, "PBE0-D3(BJ)": -18.3, "r²SCAN-D4": -17.8, "ωB97M(2)": -18.8, "CCSD(T)": -18.7}, "spread_across_methods_in_powers_of_ten": 1.0, "in_ωB97M-V": {"set_by": "the saddle", "ΔH_kJ_per_mol": 283, "log10_of_the_prefactor_of_exp(−ΔH/RT)_per_s": 12.6}}, "300 °C": {"log10_of_the_rate_per_s": {"ωB97M-V": -13.1, "PBE0-D3(BJ)": -12.8, "r²SCAN-D4": -12.4, "ωB97M(2)": -13.2, "CCSD(T)": -13.1}, "spread_across_methods_in_powers_of_ten": 0.9, "in_ωB97M-V": {"set_by": "the saddle", "ΔH_kJ_per_mol": 283, "log10_of_the_prefactor_of_exp(−ΔH/RT)_per_s": 12.7}}, "400 °C": {"log10_of_the_rate_per_s": {"ωB97M-V": -9.2, "PBE0-D3(BJ)": -8.9, "r²SCAN-D4": -8.5, "ωB97M(2)": -9.3, "CCSD(T)": -9.2}, "spread_across_methods_in_powers_of_ten": 0.7, "in_ωB97M-V": {"set_by": "the saddle", "ΔH_kJ_per_mol": 283, "log10_of_the_prefactor_of_exp(−ΔH/RT)_per_s": 12.8}}}, "species": [{"species": "Si(NMe2)3(NEt2)", "name": "(diethylamino)tris(dimethylamino)silane", "formula": "C10H28N4Si", "spin": "singlet", "starts_relaxed": {"by the learned potential": 56, "by DFT, until clearly higher": 2}, "in_PBE0-D3(BJ)": {"bonds_to_the_centre": [{"ligand": "NMe2", "count": 3, "distances_Å": {"Si–N": 1.722}, "bond_order": 0.81, "relaxed_force_constant_N_per_m": 410, "ligand's_intrinsic_charge_e": -0.37}, {"ligand": "NEt2", "count": 1, "distances_Å": {"Si–N": 1.725}, "bond_order": 0.82, "relaxed_force_constant_N_per_m": 406, "ligand's_intrinsic_charge_e": -0.37}], "angles_degrees": {"N–Si–N": [104, 105, 111, 112]}, "centre's_charge_e": {"intrinsic": 1.48, "Bader": 3.15}, "dipole_moment_D": 0.12, "highest_filled_level_eV": -5.83, "orbital_gap_eV": 5.58, "zero_point_energy_kJ_per_mol": 1022.6, "entropy_at_298_K_J_per_mol_K": 619, "strongest_harmonic_infrared_bands_[cm⁻¹,km/mol]": [[1023, 373], [1250, 145], [1328, 132], [2971, 602], [3006, 306]], "atoms_Å": "Si 0.000 0.000 0.000; C 1.012 -2.079 -1.532; N -0.016 -1.595 -0.648; C -0.863 -2.646 -0.148; H 1.595 -1.252 -1.936; H 0.577 -2.624 -2.380; H 1.706 -2.767 -1.026; H -1.603 -2.242 0.542; H -1.398 -3.148 -0.966; H -0.292 -3.421 0.384; C 1.172 -1.059 2.279; N 0.940 0.085 1.438; C 1.377 1.319 2.034; H 0.599 -1.011 3.216; H 2.234 -1.136 2.551; H 0.895 -1.977 1.762; H 0.901 1.496 3.010; H 1.134 2.161 1.386; H 2.463 1.321 2.201; C -2.713 0.044 -0.636; N -1.658 0.357 0.293; C -2.084 1.230 1.355; H -3.541 -0.475 -0.134; H -3.135 0.945 -1.105; H -2.342 -0.604 -1.430; H -2.389 2.221 0.986; H -2.943 0.804 1.889; H -1.282 1.372 2.078; C 2.690 2.668 -1.181; C 2.152 1.246 -1.249; N 0.716 1.141 -1.077; C -0.088 1.754 -2.117; C -0.103 0.994 -3.437; H 2.414 3.147 -0.240; H 2.317 3.288 -1.997; H 3.780 2.659 -1.252; H 2.473 0.800 -2.202; H 2.623 0.650 -0.464; H -1.109 1.847 -1.744; H 0.257 2.779 -2.292; H -0.505 -0.011 -3.297; H 0.900 0.897 -3.858; H -0.721 1.511 -4.174"}}, {"species": "Si(NHEt)(NMe2)3", "name": "tris(dimethylamino)(ethylamino)silane", "formula": "C8H24N4Si", "spin": "singlet", "starts_relaxed": {"by the learned potential": 40, "by DFT, until clearly higher": 2}, "in_PBE0-D3(BJ)": {"bonds_to_the_centre": [{"ligand": "NHEt", "count": 1, "distances_Å": {"Si–N": 1.716}, "bond_order": 0.83, "relaxed_force_constant_N_per_m": 409, "ligand's_intrinsic_charge_e": -0.36}, {"ligand": "NMe2", "count": 3, "distances_Å": {"Si–N": 1.72}, "bond_order": 0.81, "relaxed_force_constant_N_per_m": 415, "ligand's_intrinsic_charge_e": -0.38}], "angles_degrees": {"N–Si–N": [104, 105, 111, 112, 113]}, "centre's_charge_e": {"intrinsic": 1.49, "Bader": 3.16}, "dipole_moment_D": 0.36, "highest_filled_level_eV": -5.85, "orbital_gap_eV": 5.6, "zero_point_energy_kJ_per_mol": 873.6, "entropy_at_298_K_J_per_mol_K": 573, "strongest_harmonic_infrared_bands_[cm⁻¹,km/mol]": [[1024, 395], [1330, 207], [2967, 199], [2974, 429], [3007, 307]], "atoms_Å": "Si 0.000 0.000 0.000; C 1.456 -3.291 -0.333; C 1.991 -1.890 -0.588; N 0.996 -0.940 -1.035; H 1.021 -3.714 -1.242; H 0.676 -3.271 0.431; H 2.251 -3.962 0.003; H 2.437 -1.500 0.330; H 2.806 -1.938 -1.319; H 0.695 -1.086 -1.985; C 1.107 -0.390 2.526; N 0.848 0.488 1.415; C 1.611 1.707 1.466; H 0.837 0.084 3.479; H 2.169 -0.669 2.595; H 0.525 -1.308 2.431; H 2.695 1.525 1.411; H 1.339 2.363 0.639; H 1.419 2.250 2.401; C -2.107 -0.503 1.763; N -1.358 -0.877 0.592; C -2.047 -1.840 -0.226; H -1.573 0.262 2.327; H -2.267 -1.365 2.425; H -3.101 -0.104 1.510; H -1.429 -2.132 -1.075; H -2.999 -1.450 -0.617; H -2.278 -2.749 0.345; C -1.703 2.048 -0.722; N -0.483 1.328 -0.979; C 0.388 2.013 -1.899; H -1.522 3.021 -0.241; H -2.246 2.243 -1.656; H -2.359 1.470 -0.072; H 0.657 3.020 -1.544; H 1.308 1.448 -2.042; H -0.094 2.139 -2.878"}}, {"species": "C2H4", "name": "ethylene", "formula": "C2H4", "smiles": "C=C", "spin": "singlet"}], "run_times": ["search over shapes, conformers and spins, with the learned potential OrbMol-v2, 3 runs (6 to 43 atoms): 14 to 670 s each on 4 vCPUs (AMD EPYC).", "PBE0-D3(BJ) relaxations and vibrations, in the DFT code, 2 runs (37 to 43 atoms): 282 to 423 s each on 16 vCPUs (AMD EPYC).", "single points in four functionals, with PBE0's charges and bond orders, in the DFT code, 3 runs (37 to 43 atoms): 218 to 321 s each on 16 vCPUs (AMD EPYC).", "PBE0-D3(BJ) relaxations and vibrations, in the DFT code (6 atoms): 10 s on 4 vCPUs (AMD EPYC).", "single points in four functionals, with PBE0's charges and bond orders, in the DFT code (6 atoms): 17 s on 4 vCPUs (AMD EPYC).", "CCSD(T) in a triple-zeta basis, and MP2 in a quadruple-zeta one, in the DFT code, 3 runs (37 to 43 atoms): 63 to 127 s each on one H200.", "CCSD(T) in a triple-zeta basis, and MP2 in a quadruple-zeta one, in the DFT code (6 atoms): 5 s on 4 vCPUs (AMD EPYC).", "search for the saddle point, with the learned potential OrbMol-v2 (43 atoms): 1,558 s on 4 vCPUs (AMD EPYC).", "PBE0-D3(BJ) saddle search and vibrations, in the DFT code (43 atoms): 347 s on 16 vCPUs (AMD EPYC)."]}